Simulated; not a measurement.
{"formula": "K2LiMnH6", "space_group": "P-3m1", "property": "effective masses", "method": {"name": "r²SCAN without spin–orbit coupling or phonons, as the bare bands' conductivity masses, averaged over each edge's carriers at 300 K", "program": "The DFT code and BoltzTraP2 26.3.1", "known_error": "We have no test on magnets or on bands as narrow as its holes', whose masses depend strongly on the functional, and whose real carriers often hop as small polarons."}, "notes": ["A carrier's mass is the harmonic mean over directions.", "The distance to the next band is the least at one k-point, among the states within 0.1 eV of the edge.", "A density-of-states mass is that of one band with both spins which would hold as many carriers.", "The moments are held in their order, which a real crystal may have lost at 300 K. Another order, even of nearly the same energy, can halve or double a heavy mass.", "Values are capped at 50 mₑ. A heavier mass is only rough, and the interpolation's noise can make it far too light.", "The remaining notes are on the crystal's structure and ground state.", "r²SCAN can choose the wrong magnetic order, or give one to a crystal that really has none."], "caution": "Some of these results are doubtful; see the notes after them.", "values": {"electron_mass_mₑ": 1.7, "electron_masses_by_direction_mₑ": {"in the ab plane": 2.4, "along c": 1.1}, "electron_density_of_states_mass_mₑ": 2.2, "effective_density_of_conduction_states_at_300_K_per_cm3": 8.5e+19, "conduction_bottom_at": "L", "distance_to_the_next_conduction_band_of_its_spin_eV": 0.13, "distance_to_the_conduction_bottom_of_the_other_spin_eV": 0.44, "hole_mass_mₑ": 41, "hole_masses_by_direction_mₑ": {"in the ab plane": "over 50", "along c": 30}, "hole_density_of_states_mass_mₑ": 20, "effective_density_of_valence_states_at_300_K_per_cm3": 2.2e+21, "valence_top_at": "K", "distance_to_the_next_valence_band_of_its_spin_eV": 2.61, "distance_to_the_valence_top_of_the_other_spin_eV": 1.35}, "structure": {"cell": {"a": 5.662, "c": 4.844}, "sites": [["K", "2d", "1/3", "2/3", 0.2703], ["Li", "1a", 0, 0, 0], ["Mn", "1b", 0, 0, 0.5], ["H", "6i", 0.1367, 0.8633, 0.7043]], "relaxed_in": "r²SCAN", "starting_structure": "a calculated one from the Alexandria database"}, "ground_state": {"method": "r²SCAN", "program": "dft", "energy_above_hull_meV_per_atom": 0, "magnetic_order": "ferromagnetic", "kind_of_order_is_decided_in_this_method": false}, "notes_on_the_results": {"notes": ["Holes, whose edge lies at K: 51 mₑ in the ab plane and 30.0 along c, with a harmonic mean of 41.2. Their density-of-states mass, that of one band with both spins which would hold as many carriers as all their valleys do, is 19.5 mₑ. At the edge's own wavevector, the next band of its spin lies 3.02 eV lower. Among the states within 0.1 eV of the edge, that vertical distance falls to about 2.61 eV. The other spin's edge lies about 1.35 eV lower.", "HSE06 puts the conduction bottom in the other spin, so the electrons' masses may differ from these.", "The gap of these bands, 0.75 eV, is well under HSE06's, 2.79, but HSE06 can overstate the gaps of such compounds, so either may be the nearer.", "The remaining notes are on the crystal's structure and ground state.", "The magnetic order is undecided, since the lowest states are too close to rank with confidence.", "The gap depends on the order: in r²SCAN and on the same k-points, another state, with opposed spins and no net moment, has a gap that is 0.06 eV wider.", "Without a U, the gap in r²SCAN of a compound with moments on an open d shell can be several times too narrow."]}, "run_times": {"this_property": ["r²SCAN single point with band energies, 5 runs (10 atoms, 384 k-points, spin-polarised): from 6 s (bands at 62 k-points) to 21 s (bands at 320 k-points) on 16 vCPUs, summing to 66 s.", "BoltzTraP2, band interpolation and Boltzmann transport (10 atoms, 4 bands, 288 irreducible k-points): 6 s on 4 vCPUs (AMD EPYC).", "Together these used 18 vCPU-minutes."]}}